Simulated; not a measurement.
{"formula": "K2NaSbCl6", "space_group": "P2_1/c", "property": "relaxed structure and formation energy", "method": {"name": "r²SCAN+rVV10", "program": "dft"}, "notes": ["A learned potential took the relaxation's first steps, and DFT finished it. No distortion of lower symmetry was looked for, except any that an order of spins or orbitals brings, so the crystal may be unstable against one.", "The values with spin–orbit coupling rest on a further run, with no atom moved. All the others leave it out.", "The hull is built from a list of measured and predicted phases of these elements, in the same method. Most of those were relaxed by a learned potential and then loosely by DFT, which in a few left the potential's cell as it was.", "A label such as Cl1 counts that element's sites, in the structure's order.", "The formation energy is relative to bcc K, bcc Na, rhombohedral Sb and Cl₂ molecules.", "The gap of a halide in r²SCAN+rVV10 is typically 25 to 35% too narrow, by our tests.", "With spin–orbit coupling a gap in r²SCAN+rVV10 is usually too narrow, so it needn't be nearer the real one than the gap without."], "caution": "Some of these results are doubtful; see the notes after them.", "values": {"formation_energy_eV_per_atom": -1.804, "energy_above_hull_meV_per_atom": 14, "cohesive_energy_eV_per_atom": 3.17, "band_gap_eV": 3.64, "gap_is_direct": false, "least_direct_gap_eV": 3.72, "density_g_per_cm3": 2.63, "volume_Å3_per_atom": 27.54, "magnetic_order": "none", "formation_energy_with_spin_orbit_eV_per_atom": -1.8, "band_gap_with_spin_orbit_eV": 3.47, "least_direct_gap_with_spin_orbit_eV": 3.54, "dimensions_of_bonding": 3, "is_polar": false, "nearest_neighbours_Å": {"Sb–Cl": 2.65, "Na–Cl": 2.73, "K–Cl": 3.1}, "neighbours": {"K": "8 Cl at 3.10 to 3.59 Å [1 more Cl at 4.17 Å]", "Na": "6 Cl (2 at 2.73, 2 at 2.77 and 2 at 2.78 Å) [NaCl₆ octahedron]", "Sb": "6 Cl (2 at 2.65 and 4 at 2.66 Å) [SbCl₆ octahedron]", "Cl1": "1 Sb at 2.65 Å, 1 Na at 2.73 Å and 2 K at 3.10 and 3.11 Å", "Cl2": "1 Sb at 2.66 Å, 1 Na at 2.78 Å and 3 K (1 at 3.11, 1 at 3.31 and 1 at 3.55 Å)", "Cl3": "1 Sb at 2.66 Å, 1 Na at 2.77 Å and 3 K (1 at 3.14, 1 at 3.32 and 1 at 3.59 Å)"}, "lowest_mixture_of_other_formulas": [{"formula": "K2SbCl5", "space_group": "P2_1/c", "share_of_atoms": 0.8, "formation_energy_eV_per_atom": -1.736, "structure_is_from": "the Materials Project"}, {"formula": "NaCl", "space_group": "Fm-3m", "share_of_atoms": 0.2, "formation_energy_eV_per_atom": -2.147, "structure_is_from": "the Materials Project"}], "energy_above_that_mixture_meV_per_atom": 14}, "structure": {"cell": {"a": 7.071, "b": 7.582, "c": 12.541, "beta": 124.98}, "sites": [["K", "4e", 0.2787, 0.0826, 0.7492], ["Na", "2a", 0, 0, 0], ["Sb", "2d", 0.5, 0, 0.5], ["Cl", "4e", 0.1457, 0.0272, 0.2531], ["Cl", "4e", 0.2443, 0.688, 0.0521], ["Cl", "4e", 0.3716, 0.2013, 0.053]], "relaxed_in": "r²SCAN+rVV10", "before_relaxation": {"source": "a calculated one from the Open Quantum Materials Database", "space_group": "P2_1/c", "cell": {"a": 7.303, "b": 7.501, "c": 12.715, "beta": 124.87}, "sites": [["K", "4e", 0.2709, 0.074, 0.751], ["Na", "2a", 0, 0, 0], ["Sb", "2d", 0.5, 0, 0.5], ["Cl", "4e", 0.1541, 0.0218, 0.2554], ["Cl", "4e", 0.2537, 0.6891, 0.0541], ["Cl", "4e", 0.365, 0.1995, 0.0485]]}}, "notes_on_the_results": {"notes": ["Through its 6 Cl, Na shares corners with 6 Sb. Through its 6 Cl, Sb shares corners with 6 Na. That count leaves out K.", "Learned potentials relaxed some other structures of this formula and put them higher, and DFT didn't calculate them, so one may still be lower.", "No moments survive from a start with parallel spins.", "The band gap is indirect, from a point near k = (0, 0.22, 0) to the zone-boundary point k = (0.5, 0, −1). The least direct gap lies at the zone-boundary point k = (0.5, 0, −1). Here k is in the reciprocal axes of the conventional cell."], "on_the_method": {"known_error": "On compounds with a large volume per atom in our tests, it missed measured formation enthalpies by 0.06 eV per atom and volumes by 1.7% on average. Its competing phases and elements may have used any of our builds. Put on one zero, their energies agreed within 0.13 meV per atom in nine of ten, but about one magnetic run in fifty ended in another state."}}, "run_times": {"relaxation_and_ground_state": ["The learned potential PET-MAD, first guess at the structure, which DFT may not use (20 atoms): 11 s on 4 vCPUs (Intel Xeon).", "r²SCAN+rVV10 single point, 2 runs (20 atoms): 8 s (72 k-points) and 20 s (24 k-points, spin-polarised) on 16 vCPUs.", "r²SCAN+rVV10 single point (20 atoms, 12 k-points): 17 s on 4 vCPUs (Intel Xeon).", "r²SCAN+rVV10 relaxation (20 atoms, 24 k-points, 5 steps): 15 s on 16 vCPUs (Intel Xeon).", "r²SCAN+rVV10 single point with band energies, 3 runs (20 atoms, 24 k-points): from 12 s (bands at 25 k-points) to 17 s (bands at 20 k-points) on 16 vCPUs (Intel Xeon), summing to 43 s.", "r²SCAN+rVV10+SOC single point with band energies, 2 runs (20 atoms, 12 k-points): 14 s (bands at 14 k-points) and 23 s (with a search for the band edges over many further k-points) on 16 vCPUs.", "Together these used 35 vCPU-minutes."]}}